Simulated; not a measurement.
{"formula": "Mg17Al12", "space_group": "I-43m", "property": "dilute substitutional solute", "of": {"solute": "Mn"}, "method": {"name": "r²SCAN supercell, relaxed in a fixed cell and corrected for its strain", "program": "dft", "known_error": "In pure non-magnetic metals, plain r²SCAN missed 22 measured heats of solution by 0.13 eV on average and up to 0.5, 32 changes of volume by 0.6 Å³ and up to 3.8, with transition metals' the worst, and 18 bindings with a vacancy by 0.07 eV and up to 0.2, and all three heats at saturation were 0.3 to 0.7 eV too high; no compound was checked."}, "notes": ["One atom of Mn took the place of one of Al or Mg in a supercell of 58 atoms that repeats every 10.5 Å, and the atoms were relaxed in the fixed cell. Each of four unlike sites was calculated.", "An element's sites are numbered in the order in which the structure lists them."], "values": {"replaces": "Al", "heat_of_solution_from_its_element_eV": -0.04, "chemical_potential_of_the_replaced_atom_for_that_heat_from_its_element_eV": 0.0, "heat_of_solution_at_saturation_eV": 0.96, "change_of_volume_Å3_per_solute_atom": -3.1, "solute_moment_μB": 3.7}, "structure": {"cell": {"a": 10.459}, "sites": [["Mg", "2a", 0, 0, 0], ["Mg", "8c", 0.1726, 0.1726, 0.1726], ["Mg", "24g", 0.1432, 0.1432, 0.4592], ["Al", "24g", 0.0907, 0.0907, 0.7237]], "relaxed_in": "r²SCAN", "starting_structure": "a calculated one from the Materials Project"}, "ground_state": {"method": "r²SCAN", "program": "dft", "energy_above_hull_meV_per_atom": 1, "magnetic_order": "none"}, "notes_on_the_results": {"notes": ["Its heat of solution on Al is −0.04 eV, counted from antiferromagnetic δ-Mn (space group Im-3m, lower in r²SCAN than its usual form), so dissolving it gives off heat. That is for the growth of the host that favours the solute most, with a chemical potential, counted from the element at 0 K, of 0.00 eV for Al, in equilibrium with solid MgAl₂ from the Materials Project and solid Mg₃Al₂ from OQMD. The heat would be −0.02 eV on Mg3, 0.20 eV on Mg2 and 0.33 eV on Mg1, in the growth that favours each. At saturation the heat on Al is 0.96 eV, with chemical potentials, counted from the elements at 0 K, of −0.99 eV for Mn and 0.00 eV for Al, in equilibrium with solid MgAl₂ from the Materials Project, solid Mg₃Al₂ from OQMD and solid Mg₃Mn₂Al₁₈ from the Materials Project. That heat depends on how stable solid Mg₃Al₂ really is, for which only a predicted structure was used. The higher the heat at saturation, the less dissolves.", "With the Mn on Al, relaxing moves the nearest atoms: 3 Al by 0.04 Å inwards on average; 8 Mg by 0.05 Å inwards on average. The Mn ends 0.07 Å off the site, and as nearest neighbours has 3 Al at 2.63 to 2.67 Å and 8 Mg at 2.87 to 3.14 Å. By the cell's stress and the host's bulk modulus, each atom of Mn would shrink the crystal by 3.1 Å³, or 16% of a mean atom's volume. The Mn has a moment of 3.69 μB. A real solute's may fluctuate or be screened, which this calculation can't show, and its size and heat depend on it. The cell has a net moment of 3.52 μB, along the solute's.", "On Mg3 the Mn would change the volume by −9.0 Å³, has a moment of 3.90 μB, and has 5 Al at 2.74 to 3.24 Å and 7 Mg at 2.95 to 3.12 Å. On Mg2 it would change the volume by −6.6 Å³, has a moment of 4.10 μB, and has 7 Mg at 2.89 to 3.60 Å and 9 Al at 2.92 to 3.85 Å. On Mg1 it would change the volume by −5.1 Å³, has a moment of 4.25 μB, and has 4 Mg at 3.06 Å and 12 Al at 3.16 Å.", "No site between the atoms was calculated. Each cell was relaxed again after the Mn had been pushed 0.3 Å off its place, so that no symmetry could hold it. That gained no more than 0.02 eV. A lower form may still have been missed. Zero-point motion and the entropy of vibrations are left out."]}, "run_times": {"this_property": ["Choice of a supercell: 2 s on 16 vCPUs (AMD EPYC).", "r²SCAN single point, 11 runs: from 13 s (29 atoms, 256 k-points) to 3.4 min (58 atoms, 128 k-points, spin-polarised) on 16 vCPUs (AMD EPYC), summing to 13 min.", "r²SCAN relaxation in a fixed cell, 16 runs (58 atoms, 3×3×3 k-mesh): from 15 s (3 steps) to 2.5 min (spin-polarised, 5 steps) on 16 vCPUs (AMD EPYC), summing to 20 min.", "Together these used 9.0 vCPU-hours.", "Its runs, timed or not, include those on the perfect crystal, but not any shared ones behind its elements' energies and its competing phases."]}}